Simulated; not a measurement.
{"formula": "C8H20AgBiI5N", "space_group": "P-1", "property": "band gap", "method": {"name": "HSE06, without phonons or spin–orbit coupling, but for the values that name the coupling", "program": "dft", "known_error": "In our tests on 56 compounds of Tl, Pb or Bi, HSE06 without spin–orbit coupling missed the measured gap by 0.5 eV on average, and was usually too wide."}, "notes": ["The change that spin–orbit coupling makes to the gap is from HSE06 made self-consistent with it.", "HSE06's band edges weren't searched for again with the coupling, so its gap with that may really be narrower.", "In our tests on 16 gaps under 4 eV, HSE06 with the coupling was 0.2 eV narrower than measured on average, and it can be 1 eV narrower in an ionic crystal.", "Coordinates of k are in the reciprocal axes of the conventional cell."], "caution": "The crystal's structure or ground state is in some doubt; see the notes after the results.", "values": {"band_gap_eV": 3.49, "gap_type": "indirect, but nearly direct", "valence_top_at": "zone-boundary point k = (0, 0.5, 0)", "conduction_bottom_at": "zone-boundary point k = (0, 0, 0.5)", "least_direct_gap_eV": 3.52, "least_direct_gap_at": "zone-boundary point k = (0.5, −0.5, 0)", "band_gap_with_spin_orbit_eV": 2.41, "gap_type_with_spin_orbit": "direct, or nearly so", "least_direct_gap_with_spin_orbit_eV": 2.41}, "structure": {"cell": {"a": 8.757, "b": 10.457, "c": 11.288, "alpha": 91.37, "beta": 100.07, "gamma": 97.7}, "sites": [["Ag", "2i", 0.1626, 0.0615, 0.0572], ["Bi", "2i", 0.37, 0.8732, 0.8192], ["C", "2i", 0.0282, 0.737, 0.309], ["C", "2i", 0.0998, 0.6275, 0.3718], ["C", "2i", 0.1422, 0.521, 0.1854], ["C", "2i", 0.1566, 0.3477, 0.3923], ["C", "2i", 0.2459, 0.4592, 0.1138], ["C", "2i", 0.2782, 0.4635, 0.3867], ["C", "2i", 0.3577, 0.6728, 0.3028], ["C", "2i", 0.4375, 0.7441, 0.4198], ["N", "2i", 0.2195, 0.5713, 0.3116], ["H", "2i", 0.0083, 0.5472, 0.3763], ["H", "2i", 0.047, 0.2274, 0.6339], ["H", "2i", 0.0457, 0.2935, 0.7778], ["H", "2i", 0.0388, 0.4541, 0.1951], ["H", "2i", 0.056, 0.3717, 0.4284], ["H", "2i", 0.1141, 0.2959, 0.3053], ["H", "2i", 0.1031, 0.6046, 0.1401], ["H", "2i", 0.1147, 0.8187, 0.2972], ["H", "2i", 0.1594, 0.6579, 0.4633], ["H", "2i", 0.1762, 0.4291, 0.0252], ["H", "2i", 0.2117, 0.28, 0.4522], ["H", "2i", 0.2864, 0.373, 0.1537], ["H", "2i", 0.3138, 0.7397, 0.2366], ["H", "2i", 0.3237, 0.5075, 0.4767], ["H", "2i", 0.3469, 0.5257, 0.0987], ["H", "2i", 0.3758, 0.4356, 0.3485], ["H", "2i", 0.3627, 0.8033, 0.4577], ["H", "2i", 0.4398, 0.6216, 0.2649], ["H", "2i", 0.4827, 0.6803, 0.4883], ["H", "2i", 0.4629, 0.1901, 0.5994], ["I", "2i", 0.0943, 0.7989, 0.9662], ["I", "2i", 0.1616, 0.9453, 0.6103], ["I", "2i", 0.3186, 0.5907, 0.7462], ["I", "2i", 0.3419, 0.0684, 0.2922], ["I", "2i", 0.3941, 0.1716, 0.9208]], "relaxed_in": "r²SCAN+rVV10", "starting_structure": "a measured one from the Crystallography Open Database"}, "ground_state": {"method": "r²SCAN+rVV10", "program": "dft", "energy_above_hull_meV_per_atom": 53, "band_gap_eV": 2.95, "band_gap_with_spin_orbit_eV": 2.0, "magnetic_order": "none"}, "notes_on_the_results": {"notes": ["The remaining notes are on the crystal's structure and ground state.", "The ground state's band edges weren't searched for again with spin–orbit coupling, so its gap with that may be too wide."]}, "run_times": {"this_property": ["HSE06 single point with band energies, 2 runs (72 atoms, 6 k-points): 40 s (bands at 3 k-points) and 65 s (bands at 8 k-points) on 32 vCPUs (AMD EPYC).", "HSE06+SOC single point with band energies (72 atoms, 6 k-points, bands at 3 k-points): 5.0 min on 32 vCPUs (AMD EPYC).", "Together these used 3.6 vCPU-hours."]}}